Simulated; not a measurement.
{"formula": "Sr2AgSn", "space_group": "P4/mmm", "property": "optical response and colour of a metal", "method": {"name": "r²SCAN", "program": "dft", "known_error": "In our tests on 21 metals, its reflectance near 633 nm missed the measured one by 4 percentage points in the median, but by 19 to 28 in copper, TiN and AuAl₂, and in an earlier test by 38 in VN."}, "notes": ["The spectrum is that of independent particles, without local fields or spin–orbit coupling. The free electrons' damping isn't calculated, but taken as 0.1 eV. The transitions between bands are smeared by 0.1 eV, and their lifetimes, which would smooth peaks and dips, are left out.", "A reflectance is a flat surface's at normal incidence, and the colour is that of its mirror reflection in daylight. They and ε are means over polarisations. The film is free-standing and has that mean ε, and the sunlight is AM1.5G. The sphere is far smaller than the wavelength, and a value for a range is a mean over photon energy.", "r²SCAN puts the filled d bands of Ag too high, so any transitions from them begin too low, in a true metal by some tenths of an eV.", "The lowest plasmon is taken as the first energy at which ε₁ rises through zero with an ε₂ under 2, or under 5 if that zero is sharp. The strongest peak of energy loss can lie far higher. Over 8 eV ε₁ often grazes zero, so the plasmon can be many eV wide, and another zero could have counted. Its energy hasn't been tested against measurement."], "structure": {"cell": {"a": 5.729, "c": 3.826}, "sites": [["Sr", "2e", 0, 0.5, 0.5], ["Ag", "1a", 0, 0, 0], ["Sn", "1c", 0.5, 0.5, 0]], "relaxed_in": "r²SCAN", "starting_structure": "a calculated one from the Alexandria database"}, "values": {"unscreened_plasma_energy_of_free_electrons_eV": 3.6, "least_unscreened_plasma_energy_over_polarisations_eV": 2.63, "polarisation_of_plasmon_and_onset": "along c", "lowest_plasmon_eV": 8.54, "interband_onset_eV": null, "reflectance_percent": {"450 nm": 49, "550 nm": 47, "633 nm": 52, "650 nm": 53}, "permittivity_at_633_nm": {"ε1": -4.6, "ε2": 10}, "interband_ε2": {"0.5 eV": 13, "0.75 eV": 29, "1 eV": 34, "1.25 eV": 27, "1.5 eV": 19, "2 eV": 9.7, "3 eV": 6.7, "5 eV": 3.9}, "plasmonic_quality_−ε1/ε2_at_633_nm": 0.45, "colour_CIELAB": {"L*": 75, "a*": 2, "b*": 0, "C*": 2}, "sunlight_absorbed_by_an_opaque_piece_percent": 42, "daylight_through_a_10_nm_film_percent": 39, "width_of_hyperbolic_range_eV": 0.01, "absorption_of_a_small_sphere_in_water_um2_per_um3": {"400 to 700 nm": 29, "700 to 1350 nm": 6.6}, "mean_interband_ε2_from_800_to_2500_nm": 26}, "ground_state": {"method": "r²SCAN", "program": "dft", "energy_above_hull_meV_per_atom": 87, "magnetic_order": "none"}, "notes_on_the_results": {"notes": ["The free electrons' plasma energy is 3.60 eV (2.6 across c and 5.0 along c). The plasmon is given for light polarised along c, where the crystal conducts best. That polarisation's ε₁ first rises through zero at 1.93 eV, but with an ε₂ of 6.3 that is too damped to count as a plasmon. The lowest zero that is sharp, or has little loss, is the plasmon at 8.54 eV.", "Up to 8 eV, the mean ε₂ of the transitions between bands has local peaks of 35 at 1.0 eV and 4.7 at 5.5 eV. For light polarised along c, the ε₂ of the transitions between bands is already over 1 at 0.3 eV, the lowest energy that is looked at, so no onset is given. A clear window, in which it stays under 1 just above the plasmon, is looked for only where the plasmon lies under 5 eV.", "At 633 nm, by axis, ε is −7.2 + 12i across c and 0.63 + 6.9i along c. Depending on the polarisation, it reflects 61% across c and 34% along c, a contrast of 26 points by the unrounded values.", "The absorption of a small sphere of it in water has no strong, clear peak between 0.5 and 5 eV, but rises to 81 μm² per μm³ by 5 eV. The sphere's plasmon needs ε₁ near −3.5 and a small ε₂.", "From 4.43 eV to 5.46 eV, ε₁ is negative for one polarisation and positive for another, and that is the widest of several such stretches. But to count as hyperbolic it has to be larger in size than ε₂ in both, and no such range is 0.05 eV wide. Within that stretch it comes nearest at 5.12 eV, where ε is −0.84 + 4.0i across c and 0.83 + 3.8i along c.", "The remaining notes are on the crystal's structure and ground state.", "Another structure of this formula, one built by analogy with a form of Ca₂AgSn, in space group Fm-3m, lies 23 meV per atom below the crystal."]}, "run_times": {"this_property": ["r²SCAN single point with independent-particle optics (4 atoms, 448 k-points, 112-point k-mesh for the optics, 73 bands, k·p interpolation between the k-points): 41 s on 4 vCPUs (Intel Xeon)."]}}